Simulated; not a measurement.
{"formula": "CaYAsSe", "space_group": "R3m", "property": "band gap under pressure", "method": {"name": "r²SCAN+rVV10, from cells of slightly less and more volume with the shape and atoms relaxed, at 0 K", "program": "dft", "known_error": "In our tests of r²SCAN on nine mostly stiff crystals without moments, the gap's dE/d ln V was on average 1.0 eV from the measured one and its dE/dP 7 meV per GPa, though a soft crystal's error per GPa can be many times that."}, "caution": "The crystal's structure or ground state is in some doubt; see the notes after the results.", "structure": {"cell": {"a": 4.145, "c": 20.466}, "sites": [["Ca", "3a", 0, 0, 0], ["Y", "3a", 0, 0, 0.4921], ["As", "3a", 0, 0, 0.7506], ["Se", "3a", 0, 0, 0.2446]], "relaxed_in": "r²SCAN+rVV10", "starting_structure": "a calculated one from the Alexandria database"}, "values": {"gap_slope_with_pressure_meV_per_GPa": -49.9, "gap_slope_with_log_volume_eV": 3.19, "least_direct_gap_slope_with_log_volume_eV": 2.4, "hydrostatic_bulk_modulus_GPa": 64.0}, "ground_state": {"method": "r²SCAN+rVV10", "program": "dft", "energy_above_hull_meV_per_atom": 79, "band_gap_eV": 0.78, "magnetic_order": "none"}, "notes_on_the_results": {"notes": ["With 2% less and more volume (steps of 0.02 in ln V), and the shape and atoms relaxed, the pressure changes by +1.33 and −1.23 GPa, which is a bulk modulus of 64.0 GPa. Each 1% of volume changes a by 0.32% and c by 0.35%.", "The r²SCAN+rVV10 gap changes by −65 meV when squeezed and by +62 meV when stretched, so dE/d ln V is 3.19 eV and dE/dP is −49.9 meV per GPa.", "The least direct gap changes by −49 meV when squeezed and by +47 meV when stretched, so its dE/d ln V is 2.40 eV and its dE/dP is −37.5 meV per GPa.", "The remaining notes are on the crystal's structure and ground state.", "At its size, the gap in r²SCAN+rVV10 is typically 20 to 40% too narrow, by our tests, and can be under half the real one."]}, "run_times": {"this_property": ["r²SCAN+rVV10 relaxation in a fixed cell, 5 runs (4 atoms, 392 k-points): from 12 s (3 steps) to 15 s (4 steps) on 4 vCPUs (Intel Xeon), summing to 70 s.", "r²SCAN+rVV10 single point with band energies, 3 runs (4 atoms, 256 k-points, bands at 39 k-points): 12 to 13 s each on 4 vCPUs (Intel Xeon), summing to 38 s.", "Together these used 7.2 vCPU-minutes."]}}